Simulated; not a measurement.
{"material": "amorphous Si₄₁C₃₁H₁₅N₁₃ at 2.603 g/cm³", "family": "covalent amorphous films", "design": {"base": "Si", "second": "H", "second_percent": 15, "third": "C", "third_percent": 31, "fourth": "N", "fourth_percent": 13, "packing": 101}, "nominal_atomic_percent": {"C": 31.0, "H": 15.0, "N": 13.0, "Si": 41.0}, "method": "One cell of this glass, which learned potentials quenched from the melt and DFT then relaxed. One cell's values scatter about the glass's. Springs hindered gas molecules from forming while it was hot, and where there is Si they also hinder any O from bonding to C or H. The density is an input. So fast a quench leaves far more dangling bonds than a real film has, and the composition may really crystallise or unmix. VASP then calculated the cells in r²SCAN+rVV10 at one k-point, without spin. A cell counts as relaxed if no force is over 0.15 eV/Å. A learned potential proposes how the ions follow a strain or a field, and directions in which it slides are pinned. That can leave one cell's modulus a fifth too high. The moduli are Voigt's averages, an upper bound. Neighbours are counted within 0.4 Å of the sum of their covalent radii but not across four-membered rings, and their means are over the atoms other than hydrogen. The mean bond length averages each kind of bond's median, and leaves out bonds to hydrogen. The formation energy is from the elements' crystals and molecules, whose runs had their own cutoff and k-meshes, with no correction. The electrons' responses are plain r²SCAN's. The spectrum is of independent electrons on a finer mesh, with the empty bands raised by HSE06's shift. The index is at 633 nm, from ε∞ in a finite field, with that spectrum's dispersion. A defect's absorption can pull a cell's index below √ε∞.", "check_against_measurements": {"summary": "Against measurements on deposited films, at their measured densities, this method's mean error, and its root-mean-square error in a change, were: Young's modulus 15% high and 31% (9 cases, and 4 with no value); index 31% high and 76% (10 cases, and 7 with no value); dielectric constant κ 4% low and 23% (13 cases, and 1 with no value). Over amorphous materials of all sorts, they were 1% high and 2% for 50 bond lengths, and 1% high and 13% for 53 coordination numbers. The index did no better than predicting no change. No formation energy or thermal conductivity was compared.", "properties": {"Young's modulus": {"bar": "missed, with an error in a change of 31%, against a bar of 22% and 143% for predicting no change", "least_change_taken_as_resolved": "37%"}, "dielectric constant κ": {"bar": "missed, with an error in a change of 23%, against a bar of 15% and 40% for predicting no change", "least_change_taken_as_resolved": "27%"}, "mean bond length": {"bar": "missed, with an error in a change of 2.7% among films, against a bar of 2% and 22% for predicting no change", "least_change_taken_as_resolved": "4%"}, "mean coordination number": {"bar": "missed, with an error in a change of 13% (15% among films), against a bar of 10% and 69% for predicting no change", "least_change_taken_as_resolved": "17%"}}, "failed": {"refractive index": "an error in a change of 76%, against a bar of 3.5% and 18% for predicting no change"}}, "atoms_in_the_cell": {"C": 34, "H": 16, "N": 14, "Si": 45}, "density_g_per_cm3": 2.603, "youngs_modulus_gpa": 231.976, "mean_coordination": 3.817, "mean_bond_length_angstrom": 1.882, "formation_energy_ev_per_atom": -0.158, "pressure_gpa": -4.995, "static_dielectric_constant": 9.786, "refractive_index": 2.446, "bulk_modulus_gpa": 122.49, "shear_modulus_gpa": 97.933, "electronic_dielectric_constant": 5.757, "hse06_gap_between_levels_at_gamma_ev": 1.458, "failures": [], "structure_from_the_learned_potential": {"cubic_cell_side_angstrom": 10.633, "positions_angstrom": {"C": [[6.632, 0.922, 9.287], [0.914, 4.703, 4.455], [7.248, 9.43, 7.118], [5.205, 2.647, 1.196], [5.515, 6.665, 2.842], [7.142, 6.513, 7.843], [3.354, 2.86, 9.482], [6.617, 1.973, 6.618], [8.333, 3.2, 0.938], [8.117, 7.52, 5.013], [2.632, 5.599, 6.879], [2.42, 5.855, 2.438], [1.43, 6.486, 9.76], [0.94, 7.569, 4.882], [0.864, 3.877, 0.643], [10.178, 5.472, 7.085], [6.948, 1.975, 3.649], [4.283, 4.382, 4.496], [10.092, 0.152, 7.997], [6.516, 3.899, 9.377], [3.601, 8.116, 8.553], [8.884, 0.185, 4.954], [0.916, 2.813, 8.13], [3.424, 8.839, 3.373], [2.828, 0.507, 1.127], [0.542, 10.276, 2.635], [1.52, 0.402, 5.011], [10.42, 6.536, 1.949], [2.644, 0.345, 8.495], [4.505, 5.65, 9.588], [8.945, 2.964, 8.659], [3.78, 8.074, 0.746], [10.214, 2.189, 3.034], [5.149, 7.364, 5.772]], "H": [[6.082, 2.456, 4.134], [1.675, 3.424, 1.238], [7.651, 6.806, 8.763], [2.575, 4.505, 7.013], [8.417, 9.216, 9.66], [7.919, 4.986, 5.831], [9.449, 6.036, 1.991], [8.012, 2.241, 0.467], [10.268, 7.595, 1.71], [6.462, 7.271, 0.206], [6.713, 5.342, 4.542], [6.187, 6.9, 2.014], [8.955, 4.523, 3.693], [8.864, 7.386, 4.222], [8.426, 0.077, 2.204], [9.087, 6.233, 0.07]], "N": [[5.554, 10.506, 1.674], [9.391, 2.926, 5.707], [6.186, 9.651, 4.376], [9.19, 5.671, 9.862], [1.114, 9.387, 10.262], [5.075, 8.264, 8.824], [4.288, 1.01, 3.81], [3.974, 9.993, 6.08], [5.209, 4.614, 6.895], [3.553, 2.197, 6.371], [2.394, 2.642, 2.995], [9.753, 7.902, 7.835], [1.481, 8.884, 7.402], [10.558, 1.278, 0.149]], "Si": [[3.716, 7.198, 2.406], [3.331, 0.82, 5.311], [4.611, 8.933, 4.86], [1.042, 5.847, 5.94], [6.417, 6.975, 4.463], [0.177, 8.415, 6.392], [6.097, 7.952, 7.431], [7.17, 2.455, 8.441], [6.369, 0.345, 7.626], [1.181, 1.379, 3.423], [5.888, 0.397, 3.345], [8.003, 1.843, 5.289], [3.472, 0.985, 10.059], [1.66, 3.56, 9.638], [10.429, 10.607, 6.04], [2.367, 8.156, 10.128], [5.905, 5.214, 8.331], [6.819, 3.155, 2.155], [2.66, 2.075, 7.857], [1.033, 10.027, 8.635], [0.859, 6.338, 3.469], [10.02, 3.62, 4.227], [2.989, 6.282, 8.601], [5.597, 0.943, 0.17], [4.824, 3.805, 10.238], [8.823, 9.351, 8.246], [3.086, 9.462, 7.47], [2.571, 4.274, 3.604], [8.295, 4.153, 9.951], [1.148, 5.71, 0.912], [7.688, 9.389, 5.308], [10.125, 2.674, 1.222], [4.24, 5.682, 5.929], [4.994, 3.14, 6.054], [1.02, 0.013, 0.873], [8.44, 6.199, 6.497], [9.498, 0.407, 3.174], [3.718, 1.783, 2.287], [9.989, 3.584, 7.243], [10.212, 1.674, 9.043], [5.688, 4.871, 3.351], [3.95, 9.701, 1.681], [10.32, 6.429, 8.717], [1.619, 9.301, 3.948], [5.095, 7.305, 10.272]]}}, "structure_relaxed_by_dft": {"cubic_cell_side_angstrom": 10.633, "positions_angstrom": {"C": [[6.625, 0.901, 9.29], [0.903, 4.709, 4.459], [7.235, 9.421, 7.11], [5.226, 2.613, 1.191], [5.499, 6.673, 2.836], [7.127, 6.518, 7.873], [3.433, 2.742, 9.48], [6.621, 1.975, 6.628], [8.355, 3.218, 0.943], [8.111, 7.527, 5.016], [2.629, 5.569, 6.874], [2.389, 5.883, 2.445], [1.311, 6.659, 9.844], [0.914, 7.591, 4.88], [0.901, 3.921, 0.549], [10.221, 5.471, 7.114], [6.933, 1.989, 3.674], [4.284, 4.388, 4.501], [10.078, 0.15, 8.003], [6.54, 3.878, 9.384], [3.565, 8.051, 8.54], [8.881, 0.206, 4.951], [0.946, 2.751, 8.083], [3.415, 8.844, 3.372], [2.853, 0.51, 1.123], [0.574, 10.319, 2.643], [1.508, 0.415, 5.033], [10.352, 6.529, 1.992], [2.682, 0.306, 8.483], [4.495, 5.577, 9.663], [8.971, 2.971, 8.657], [3.773, 8.076, 0.728], [10.229, 2.23, 3.021], [5.157, 7.357, 5.766]], "H": [[6.064, 2.493, 4.139], [1.705, 3.465, 1.149], [7.588, 6.855, 8.807], [2.559, 4.46, 6.842], [8.432, 9.151, 9.653], [7.958, 5.044, 5.871], [9.368, 6.054, 2.049], [8.044, 2.264, 0.453], [10.226, 7.595, 1.744], [6.437, 7.248, 0.2], [6.718, 5.303, 4.552], [6.156, 6.915, 1.994], [8.941, 4.557, 3.7], [8.863, 7.372, 4.231], [8.449, 0.104, 2.183], [9.09, 6.234, 0.083]], "N": [[5.571, 10.491, 1.709], [9.398, 2.93, 5.704], [6.18, 9.66, 4.388], [9.169, 5.7, 9.852], [1.12, 9.443, 10.263], [5.04, 8.202, 8.794], [4.268, 1.001, 3.811], [3.956, 9.967, 6.075], [5.235, 4.616, 6.906], [3.582, 2.174, 6.376], [2.403, 2.659, 2.978], [9.688, 7.874, 7.725], [1.455, 8.886, 7.402], [10.585, 1.306, 0.147]], "Si": [[3.688, 7.209, 2.392], [3.333, 0.813, 5.328], [4.603, 8.921, 4.858], [1.06, 5.841, 5.959], [6.423, 6.953, 4.461], [0.172, 8.438, 6.378], [6.076, 7.939, 7.416], [7.187, 2.455, 8.448], [6.38, 0.336, 7.63], [1.19, 1.412, 3.428], [5.875, 0.401, 3.37], [8.002, 1.864, 5.304], [3.513, 0.948, 10.037], [1.825, 3.772, 9.464], [10.429, 0.018, 6.046], [2.363, 8.167, 10.068], [5.899, 5.205, 8.372], [6.826, 3.145, 2.15], [2.68, 2.04, 7.871], [1.043, 10.041, 8.635], [0.826, 6.346, 3.483], [10.008, 3.645, 4.229], [2.779, 5.874, 8.79], [5.643, 0.888, 0.209], [4.847, 3.741, 10.231], [8.805, 9.348, 8.232], [3.092, 9.408, 7.481], [2.561, 4.298, 3.598], [8.308, 4.163, 9.939], [1.074, 5.745, 0.897], [7.685, 9.396, 5.298], [10.191, 2.725, 1.182], [4.24, 5.683, 5.957], [5.01, 3.132, 6.094], [1.032, 0.046, 0.854], [8.485, 6.258, 6.567], [9.511, 0.45, 3.168], [3.727, 1.787, 2.274], [10.059, 3.572, 7.246], [10.281, 1.709, 9.031], [5.685, 4.881, 3.35], [3.951, 9.688, 1.677], [10.333, 6.462, 8.744], [1.631, 9.328, 3.957], [5.058, 7.266, 10.258]]}}, "run_times": ["melt and quenches on learned NEPs in LAMMPS, and an anneal on PET-MAD-S 1.6, 6 runs (109 to 114 atoms): 4,780 to 7,655 s each on 4 vCPUs (AMD EPYC).", "r²SCAN+rVV10 relaxation in VASP, 6 runs (109 to 114 atoms): 275 to 809 s each on 16 vCPUs (AMD EPYC, Intel Xeon).", "r²SCAN response to a field in VASP, 4 runs (109 to 114 atoms): 779 to 1,224 s each on 16 vCPUs (AMD EPYC, Intel Xeon).", "r²SCAN+rVV10 force constants in VASP, 3 runs (109 to 113 atoms): 665 to 748 s each on 16 vCPUs (AMD EPYC).", "r²SCAN+rVV10 elastic constants in VASP, 6 runs (109 to 114 atoms): 493 to 805 s each on 16 vCPUs (AMD EPYC, Intel Xeon).", "HSE06 levels in VASP, 4 runs (109 to 114 atoms): 111 to 157 s each on 16 vCPUs (AMD EPYC, Intel Xeon).", "r²SCAN optical spectrum in VASP, 4 runs (109 to 114 atoms): 345 to 436 s each on 16 vCPUs (AMD EPYC).", "r²SCAN+rVV10 force constants in VASP, with no result: 414 s on 16 vCPUs (AMD EPYC)."]}